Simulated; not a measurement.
{"formula": "Y2Co14Ga3", "space_group": "R3m", "property": "magnetocrystalline anisotropy and orbital moments", "method": {"name": "r²SCAN with spin–orbit coupling, in the projected form, by second variation, summed by tetrahedra, without the spins' canting", "program": "dft", "known_error": "On 20 ferromagnetic metals in our tests, given their measured structures and orders, it had the measured easy direction for 16 and the anisotropy constant within a factor of two for 10, but another order can reverse its sign. r²SCAN has no unique form for spins that can tilt. On 60 random magnets with small cells, in the DFT code but with smearing, older PAW data and coarser k-meshes, the spin–orbit part in its multicollinear form, which we trust less, differed from the projected form's by a median of 21%, and had the other sign for 6."}, "notes": ["The anisotropy is for 0 K, and includes the dipolar energy. We haven't tested the orbital moments against measurements.", "An element's sites are numbered as they come in the structure.", "The remaining notes are on the crystal's structure and ground state.", "r²SCAN puts the magnetic metals Cr, Fe and Co too low in energy beside many of their compounds, so one that has been made can seem unstable, most of all where that element is among its competing phases.", "r²SCAN can give a metal moments that are too large, or that the real one lacks, and can choose the wrong order."], "values": {"anisotropy_constant_MJ_per_m3": -0.35, "anisotropy_energy_meV_per_magnetic_atom": -0.039, "easy_plane_at_right_angles_to": "c", "direction_is_clear_of_the_k_point_error": true, "field_that_turns_it_out_of_the_plane_T": 0.83, "spin_magnetisation_T": 1.07, "orbital_moments_μB": {"spins along c": {"Y1": -0.017, "Y2": -0.017, "Co1": 0.056, "Co2": 0.06, "Co3": 0.071, "Co4": 0.083, "Co5": 0.085, "Ga": -0.002}, "spins along a": {"Y1": -0.014, "Y2": -0.015, "Co1": 0.112, "Co2": 0.093, "Co3": 0.071, "Co4": 0.084, "Co5": 0.082, "Ga": -0.001}}}, "structure": {"cell": {"a": 8.403, "c": 12.24}, "sites": [["Y", "3a", 0, 0, 0], ["Y", "3a", 0, 0, 0.3238], ["Co", "3a", 0, 0, 0.5632], ["Co", "3a", 0, 0, 0.7523], ["Co", "9b", 0.1647, 0.8353, 0.4921], ["Co", "9b", 0.173, 0.827, 0.1491], ["Co", "18c", 0.048, 0.3787, 0.3263], ["Ga", "9b", 0.1692, 0.8308, 0.84]], "relaxed_in": "r²SCAN", "starting_structure": "a guess, made by putting other elements into another crystal's structure, and relaxing or resizing it with learned potentials"}, "ground_state": {"method": "r²SCAN", "program": "dft", "energy_above_hull_meV_per_atom": 40, "magnetic_order": "ferromagnetic"}, "notes_on_the_results": {"notes": ["Spin–orbit coupling is added to the collinear state by second variation. In r²SCAN the spin moments within atomic spheres are Y1 −0.21, Y2 −0.20, Co1 1.94, Co2 1.91, Co3 1.78, Co4 1.75, Co5 1.87, Ga −0.05 μB.", "The spins lie in the plane at right angles to c. Along c they cost 0.0393 meV per magnetic atom more, so K = −0.353 MJ/m³, to within about 0.042 from the k-points and how they are summed.", "In meV per magnetic atom, the energy along a less that along c is made of −0.042 from spin–orbit coupling in second variation with smearing, −0.004 from removing the smearing and +0.007 from the dipolar fields between the atoms (without a sample's shape). Half the change in each element's spin–orbit energy is Y +0.002, Co −0.042, Ga −0.002. That splits what two elements cause together equally between them, and would add up to the first part if second order were exact.", "Orbital moments are means over a site's atoms, projected on orthogonalised (Löwdin) atomic orbitals, in second variation, and positive where parallel to the atom's spin.", "As a magnet it has no easy axis, and so no magnetic hardness.", "The dipolar part is summed over the spin density of the run without spin–orbit coupling. It leaves out each atom's field on itself, taking an atom to be all the points that lie nearest to it.", "In its projected form, r²SCAN sees the spin density only along the direction that is being tested, so a tilt of the spins away from that direction has no exchange field. Symmetry lets the spins cant when they lie along some of these directions. The projected form leaves out the energy of that canting, which can exceed the whole anisotropy, and reverse its sign.", "The finest k-mesh has 1,400 points. The directions' energies are summed on it by tetrahedra, which have no smearing but converge more slowly with the k-mesh. The density, the spin and orbital moments and the elements' shares have a Gaussian smearing of 0.1 eV. The PAW data and the cutoff, of 561 eV, are the defaults of the DFT code."]}, "run_times": {"this_property": ["r²SCAN single point (19 atoms, 175 k-points, spin-polarised): 1.7 min on 8 vCPUs (Intel Xeon).", "NumPy and SciPy, dipolar sum over the spin density: 18 s on 8 vCPUs (Intel Xeon).", "r²SCAN single point with force-theorem magnetic anisotropy, continued from the converged state (19 atoms, 175 k-points, 1,400-point k-mesh for the non-self-consistent bands, spin-polarised): 22 min on 8 vCPUs (Intel Xeon).", "Together these used 3.3 vCPU-hours."]}}